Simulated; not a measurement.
{"material": "amorphous Zn₄₀In₃₄Sn₂₆ oxide", "family": "amorphous oxide semiconductors", "design": {"base": "In", "second": "Sn", "second_percent": 26, "third": "Zn", "third_percent": 40, "fourth": null, "fourth_percent": 0}, "nominal_atomic_percent": {"In": 13.99, "O": 58.85, "Sn": 10.7, "Zn": 16.46}, "method": "One cell of this glass, which learned potentials quenched from the melt and DFT then relaxed. One cell's values scatter about the glass's. Springs kept the hot anions from pairing. So fast a quench leaves more disorder than a real glass has, and the composition may really crystallise or unmix. VASP then calculated the cells in r²SCAN+rVV10 at one k-point, without spin. A cell counts as relaxed if no force is over 0.15 eV/Å. A learned potential proposes how the ions follow a strain or a field, and directions in which it slides are pinned. That can leave one cell's modulus a fifth too high. The moduli are Voigt's averages, an upper bound. Neighbours are counted within 1.32 times the cation's usual distance to its three nearest anions, and their means are over the cations. The mean bond length averages each kind of bond's median. The formation energy is from the elements' crystals and molecules, whose runs had their own cutoff and k-meshes, with no correction. The electrons' responses are plain r²SCAN's. ε∞ is from our DFT code, by perturbation theory on a 3×3×3 mesh, with the cells as VASP had relaxed them. The ions' part of κ is VASP's, with Born charges from a finite field at one k-point. The spectrum is VASP's, of independent electrons on a 3×3×3 mesh, with the empty bands raised by HSE06's shift. Tauc's line is fitted where α is 30,000 to 200,000 per cm, and no gap is given where it ends well below the cells' lowest transitions. The index is at 633 nm, from our DFT code's ε∞, with that spectrum's dispersion.", "check_against_measurements": {"summary": "Against measurements on dense films and bulk glasses of oxides and oxynitrides, this method's mean error, and its root-mean-square error in a change, were: density 1% low and 5% (45 cases); Young's modulus 18% low and 21% (29 cases); index 1% high and 3% (34 cases); dielectric constant κ 3% low and 37% (76 cases); Tauc gap 13% low and 23% (31 cases, and 1 with no value). Over amorphous materials of all sorts, they were 1% high and 2% for 50 bond lengths, and 1% high and 13% for 53 coordination numbers. No formation energy or thermal conductivity was compared. Those cases had ε∞ from VASP's finite field at one k-point, so the index and κ with our DFT code's ε∞ haven't been compared with measurements.", "properties": {"density": {"bar": "met", "least_change_taken_as_resolved": "12%"}, "Young's modulus": {"bar": "missed, with an error in a change of 21% (23% among films), against a bar of 11% and 64% for predicting no change", "least_change_taken_as_resolved": "26%"}, "refractive index": {"bar": "missed, with an error in a change of 4.1% among films, against a bar of 3.5% and 19% for predicting no change", "least_change_taken_as_resolved": "7%"}, "dielectric constant κ": {"bar": "missed, with an error in a change of 37% (45% among films), against a bar of 15% and 90% for predicting no change", "least_change_taken_as_resolved": "57%"}, "mean bond length": {"bar": "missed, with an error in a change of 2.7% among films, against a bar of 2% and 22% for predicting no change", "least_change_taken_as_resolved": "4%"}, "mean coordination number": {"bar": "missed, with an error in a change of 13% (15% among films), against a bar of 10% and 69% for predicting no change", "least_change_taken_as_resolved": "17%"}}}, "atoms_in_the_cell": {"In": 14, "O": 60, "Sn": 11, "Zn": 17}, "density_g_per_cm3": 6.502, "youngs_modulus_gpa": 121.78, "mean_coordination": 5.262, "mean_bond_length_angstrom": 2.088, "formation_energy_ev_per_atom": -1.708, "static_dielectric_constant": 13.998, "refractive_index": 2.165, "bulk_modulus_gpa": 119.203, "shear_modulus_gpa": 45.791, "electronic_dielectric_constant": 4.412, "hse06_gap_between_levels_at_gamma_ev": 2.198, "failures": [], "structure_from_the_learned_potential": {"cubic_cell_side_angstrom": 10.831, "positions_angstrom": {"In": [[4.644, 6.78, 4.29], [9.388, 0.252, 9.848], [4.445, 9.661, 9.338], [4.415, 1.879, 8.49], [10.788, 5.755, 7.897], [10.711, 8.031, 4.095], [0.372, 5.745, 1.173], [8.962, 2.633, 1.718], [1.058, 3.121, 10.645], [10.755, 2.697, 7.126], [9.313, 5.399, 3.992], [0.849, 2.696, 3.77], [3.528, 0.911, 1.544], [7.369, 0.563, 7.304]], "O": [[5.016, 0.012, 2.756], [8.521, 1.648, 3.821], [4.762, 4.775, 3.839], [9.134, 4.28, 7.689], [5.753, 8.269, 4.942], [10.434, 8.944, 2.195], [1.296, 4.301, 7.187], [4.738, 0.592, 10.545], [1.678, 1.282, 0.636], [8.578, 9.831, 8.076], [6.829, 2.748, 7.107], [9.292, 6.578, 0.715], [2.433, 4.666, 0.987], [9.567, 0.873, 0.96], [1.484, 7.244, 8.215], [0.311, 6.137, 3.228], [4.144, 5.992, 9.91], [0.081, 1.869, 9.078], [0.92, 1.32, 5.848], [2.976, 3.076, 9.548], [1.437, 7.359, 0.3], [4.709, 5.086, 7.214], [6.036, 2.39, 4.316], [5.946, 8.123, 9.536], [2.219, 4.096, 4.39], [5.693, 3.123, 9.681], [7.121, 7.323, 7.335], [2.775, 1.591, 3.527], [4.157, 8.298, 7.595], [4.374, 2.863, 1.597], [0.296, 9.986, 10.169], [2.913, 0.171, 8.504], [3.618, 2.564, 6.586], [3.638, 6.891, 2.441], [7.035, 5.598, 9.346], [4.2, 8.811, 0.493], [3.607, 10.771, 5.469], [10.01, 3.57, 4.914], [8.314, 9.279, 10.726], [6.896, 1.97, 1.757], [2.284, 9.986, 2.286], [7.36, 9.664, 2.613], [7.897, 4.455, 2.454], [9.417, 9.396, 5.217], [0.029, 3.57, 1.85], [9.084, 1.503, 6.465], [1.464, 8.94, 5.168], [0.29, 0.621, 3.471], [7.582, 4.851, 5.141], [0.545, 5.032, 9.906], [7.748, 1.467, 9.321], [5.665, 4.977, 1.05], [8.427, 3.781, 10.716], [6.812, 7.297, 1.271], [9.693, 7.481, 8.677], [6.814, 10.668, 5.328], [9.934, 6.647, 6.042], [5.442, 0.059, 7.817], [8.599, 7.367, 3.558], [2.981, 6.446, 5.514]], "Sn": [[2.047, 10.605, 4.168], [7.867, 8.195, 9.102], [7.579, 3.564, 8.866], [4.164, 4.069, 10.791], [5.924, 3.673, 2.676], [8.615, 8.312, 1.68], [6.795, 0.622, 3.431], [5.316, 6.649, 8.233], [8.01, 2.931, 5.409], [3.032, 4.532, 6.192], [7.598, 5.506, 0.567]], "Zn": [[2.426, 0.808, 6.814], [1.512, 0.518, 9.674], [2.549, 8.277, 1.544], [9.861, 0.43, 4.955], [5.626, 9.353, 1.664], [0.313, 10.691, 1.547], [4.204, 1.848, 4.841], [8.138, 5.882, 6.649], [9.631, 8.499, 6.874], [2.434, 7.914, 6.643], [2.231, 6.176, 9.742], [5.078, 9.653, 6.138], [0.434, 8.214, 9.677], [2.919, 5.01, 2.851], [4.87, 6.948, 0.789], [6.401, 1.486, 10.794], [7.577, 8.753, 4.611]]}}, "structure_relaxed_by_dft": {"cubic_cell_side_angstrom": 10.838, "positions_angstrom": {"In": [[4.66, 6.783, 4.291], [9.395, 0.256, 9.854], [4.455, 9.665, 9.344], [4.416, 1.883, 8.488], [10.791, 5.759, 7.902], [10.719, 8.036, 4.102], [0.374, 5.754, 1.17], [8.966, 2.637, 1.716], [1.056, 3.125, 10.65], [10.755, 2.695, 7.131], [9.326, 5.398, 3.994], [0.85, 2.7, 3.767], [3.532, 0.906, 1.543], [7.375, 0.563, 7.308]], "O": [[5.018, 10.838, 2.753], [8.521, 1.656, 3.819], [4.775, 4.78, 3.837], [9.138, 4.284, 7.699], [5.752, 8.287, 4.935], [10.443, 8.952, 2.203], [1.287, 4.307, 7.183], [4.735, 0.591, 10.547], [1.679, 1.293, 0.645], [8.591, 9.843, 8.083], [6.835, 2.756, 7.112], [9.294, 6.58, 0.731], [2.441, 4.674, 0.986], [9.569, 0.876, 0.96], [1.482, 7.253, 8.215], [0.313, 6.145, 3.226], [4.149, 5.993, 9.913], [0.076, 1.87, 9.089], [0.915, 1.316, 5.856], [2.971, 3.073, 9.554], [1.435, 7.362, 0.298], [4.703, 5.079, 7.243], [6.033, 2.389, 4.316], [5.962, 8.136, 9.545], [2.219, 4.097, 4.4], [5.693, 3.126, 9.682], [7.121, 7.329, 7.336], [2.78, 1.596, 3.526], [4.162, 8.301, 7.611], [4.378, 2.858, 1.59], [0.298, 10.001, 10.173], [2.922, 0.166, 8.514], [3.618, 2.567, 6.595], [3.648, 6.903, 2.447], [7.031, 5.6, 9.354], [4.195, 8.814, 0.484], [3.603, 10.775, 5.474], [10.018, 3.569, 4.91], [8.341, 9.278, 10.735], [6.898, 1.971, 1.754], [2.293, 9.992, 2.291], [7.374, 9.676, 2.618], [7.899, 4.46, 2.458], [9.429, 9.399, 5.223], [0.029, 3.58, 1.845], [9.086, 1.505, 6.469], [1.47, 8.945, 5.169], [0.286, 0.625, 3.474], [7.589, 4.858, 5.138], [0.545, 5.038, 9.909], [7.755, 1.472, 9.327], [5.674, 4.973, 1.047], [8.431, 3.788, 10.724], [6.807, 7.311, 1.278], [9.7, 7.48, 8.686], [6.818, 10.685, 5.332], [9.948, 6.649, 6.039], [5.448, 0.058, 7.826], [8.605, 7.367, 3.56], [3.007, 6.449, 5.525]], "Sn": [[2.043, 10.618, 4.167], [7.88, 8.206, 9.104], [7.58, 3.571, 8.876], [4.165, 4.07, 10.793], [5.924, 3.671, 2.671], [8.621, 8.322, 1.687], [6.797, 0.62, 3.428], [5.324, 6.654, 8.243], [8.005, 2.932, 5.408], [3.033, 4.536, 6.201], [7.6, 5.515, 0.571]], "Zn": [[2.417, 0.786, 6.825], [1.526, 0.522, 9.687], [2.548, 8.282, 1.543], [9.859, 0.429, 4.958], [5.627, 9.332, 1.676], [0.316, 10.699, 1.541], [4.201, 1.853, 4.851], [8.143, 5.889, 6.647], [9.643, 8.502, 6.883], [2.44, 7.927, 6.642], [2.238, 6.188, 9.738], [5.083, 9.668, 6.143], [0.436, 8.225, 9.686], [2.921, 5.008, 2.858], [4.858, 6.942, 0.792], [6.402, 1.479, 10.799], [7.585, 8.758, 4.624]]}}, "run_times": ["r²SCAN response to a field in our DFT code, 4 runs (97 to 102 atoms): 26 to 31 s each on one H100."]}